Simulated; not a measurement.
{"formula": "HfTi4Ru", "space_group": "C2/m", "property": "Mössbauer parameters", "of": {"nucleus": "99Ru"}, "method": {"name": "r²SCAN", "program": "dft", "known_error": "In our tests its isomer shifts missed 11 measured ones by 0.06 mm/s on average, of a range of 1.9."}, "notes": ["The parameters are for atoms at rest. Velocities are for the γ ray of 89.4 keV. The coupling is eQVzz, for the excited level's tabulated quadrupole moment Q of +231 mb (Stone, IAEA, INDC(NDS)-0833, 2021).", "The isomer shift is against Ru metal, from the density at the nucleus by a straight line that is fitted to the measured shifts of 11 sites. Four of those are complex ions, which we calculated in salts of our own choice. We haven't compared this nucleus's calculated couplings with measured ones.", "Spin–orbit coupling is left out, which can move the gradients at and beside Hf. In our tests it moved some heavy elements' by next to nothing, and Bi's in Bi₂Se₃ by over half.", "Where the asymmetry is near 1, the signs and Vzz's axis say little."], "values": {"sites": {"Ru": {"isomer_shift_mm_per_s": 0.18, "quadrupole_coupling_mm_per_s": 0.37, "Vzz_1e21_V_per_m2": 4.83, "asymmetry": 0.82, "Vzz_axis": "towards a neighbouring Ti"}}}, "structure": {"cell": {"a": 9.741, "b": 4.518, "c": 5.548, "beta": 123.1}, "sites": [["Hf", "2a", 0, 0, 0], ["Ti", "4i", 0.2937, 0, 0.6478], ["Ti", "4i", 0.3475, 0, 0.1891], ["Ru", "2c", 0, 0, 0.5]], "relaxed_in": "r²SCAN", "starting_structure": "a calculated one from the Alexandria database"}, "ground_state": {"method": "r²SCAN", "program": "dft", "energy_above_hull_meV_per_atom": 17, "magnetic_order": "none"}, "notes_on_the_results": {"notes": ["By Löwdin's projections, Ru's d orbitals hold 7.46 electrons, and dxy + dx²−y² − (dxz + dyz)/2 − dz² is +0.02, with z along the axis of Vzz. These counts move charge from anions to cations, so they compare only between sites with like neighbours, and to about 0.03 electron. A positive imbalance makes Vzz more positive, but uneven p orbitals, which aren't counted, often outweigh it."]}, "run_times": {"this_property": ["r²SCAN single point with electric field gradients, 2 runs (6 atoms): 18 s (1,944 k-points) and 32 s (3,888 k-points) on 16 vCPUs (AMD EPYC).", "r²SCAN single point (6 atoms, 864 k-points): 39 s on 4 vCPUs (AMD EPYC).", "Together these used 16 vCPU-minutes."]}}